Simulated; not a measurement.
{"formula": "CuNiMnSe3", "space_group": "P2_1/m", "property": "Bader charges", "method": {"name": "r²SCAN+rVV10, with Bader's analysis of the density", "program": "our DFT code", "known_error": "In our tests on over 100 crystals, our DFT code's and VASP's mean charges of an element differed by 0.01 e in the median, and by about 0.3 e at most, in perchlorates, where our DFT code's match a calculation with all the electrons."}, "notes": ["A Bader charge is not an oxidation state: in a salt it's usually smaller, and in an alloy it also counts how the atoms share the space.", "Our own script averages the atoms' charges, and gives any maximum of the density on a bond between two like atoms of a non-metal or metalloid to those atoms.", "Electrons between the atoms, as in an electride, count as an atom's unless the density has a maximum there.", "The remaining notes are on the crystal's structure and ground state.", "Without a U, r²SCAN+rVV10 can turn an insulating sulfide or selenide with moments into a metal, as r²SCAN did GaV₄S₈ in our tests, though most such metals had no gap in HSE06 either.", "r²SCAN+rVV10 can give a metal moments that are too large, or that the real one lacks, and can choose the wrong order."], "values": {"mean_charges_e": {"Cu": 0.37, "Ni": 0.26, "Mn": 1.04, "Se": -0.56}, "mean_basin_volumes_Å3": {"Cu": 12.5, "Ni": 11.7, "Mn": 10.9, "Se": 26.6}}, "structure": {"cell": {"a": 6.804, "b": 3.586, "c": 9.629, "beta": 102.07}, "sites": [["Cu", "2e", 0.0945, 0.25, 0.0827], ["Ni", "2e", 0.5561, 0.25, 0.424], ["Mn", "2e", 0.7216, 0.25, 0.7041], ["Se", "2e", 0.0771, 0.25, 0.8272], ["Se", "2e", 0.2267, 0.25, 0.4897], ["Se", "2e", 0.4533, 0.25, 0.1787]], "relaxed_in": "r²SCAN+rVV10", "starting_structure": "a calculated one from the Open Quantum Materials Database"}, "ground_state": {"method": "r²SCAN+rVV10", "program": "our DFT code", "energy_above_hull_meV_per_atom": 101, "magnetic_order": "ferrimagnetic"}, "run_times": {"this_property": ["Our DFT code, r²SCAN+rVV10 single point with Bader charges (12 atoms, 400 k-points, spin-polarised): 64 s on 16 vCPUs (AMD EPYC)."]}}